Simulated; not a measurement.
{"step": "CH2N* → HCN* + H*", "face": "ε-TaN(10-11)", "about": "Part of a network of reactions for the thermal atomic layer deposition of TaN on itself. The slab was cut from the crystal at rev-vdW-DF2's lattice (a = 5.210, c = 2.913 Å), and is 9.2 Å thick, with its lowest 58% of atoms held and N outermost. In rev-vdW-DF2 it had the lowest surface energy of 12 endings with the film's own formula, of 4 low-index faces that aren't polar, each in its smallest cell. In rev-vdW-DF2's tests of this slab with Cl, CO and an adatom, a finer k-mesh than the energies' moved an energy of adsorption by up to 0.02 eV (0.7%), a wider cell (where the site was the same) by 0.006 eV (0.3%), and more held layers by 0.03 eV (1.1%), where the percentages are of those energies' mean size. Vibrations are taken on a rigid slab, so by the reduced mass the stretch of a bond to one of its N, other than H's, can be a quarter or more too low. The film is taken to be this form of the crystal, though it may grow in another, or be amorphous.", "method": "Plane-wave PAW DFT in our DFT code. rev-vdW-DF2 made the structures and vibrations, from starts that learned potentials proposed, and r²SCAN+rVV10, optB88-vdW and RPBE are single points on those structures. optB88-vdW is close kin to rev-vdW-DF2, so their agreement shows little, and RPBE has no dispersion, so it binds large fragments too weakly. A star marks what is adsorbed. Each fragment is alone in its cell on a clean face, where a film that grows is crowded and rough. Energies are electronic, with no zero-point energy unless they say so. The slab is Ta48N48, with its lowest 56 atoms held, in a cell of 1.12 nm² by 25 Å, with a dipole correction. Its k-mesh is 2×2 shifted for structures and 3×3 shifted for energies, which are extrapolated from a Gaussian smearing of 0.2 eV. Each energy had a search for lower electronic states. rev-vdW-DF2's also tested for a magnet, and the other methods have spin only where it found one. Wavenumbers are with the slab held still, so by the reduced mass the stretch of a bond to one of its atoms is too low, by up to about half where that atom is much the lighter. Reactants and products are each at their lowest found, and apart, from runs that aren't among those timed here. Atoms count as bonded within 1.22 times the sum of their covalent radii plus 0.1 Å, and hollows of different stacking aren't told apart.", "search": "The learned potential PET-MAD began 18 scans and 40 guesses with the bonds half made, and refined the lowest, which it also tried at 24 other places. Another learned potential climbed from 32 copies of the lowest tops. DFT tried 2 of the lowest paths, and a lower one may exist. Moves between sites and conformers are taken to be faster than the step. One calculator jumped between all these structures, which is the likely cause of any warning on its trajectory's energy.", "known_errors": ["Against 15 barriers of small molecules on Ru, Rh, Ir and NiAl, derived from measurements (three are those of functionals that match molecular beams, one of them RPBE), the mean absolute error was 0.41 eV (46% of the mean size) in rev-vdW-DF2, 0.50 (55%) in r²SCAN+rVV10, 0.35 (39%) in optB88-vdW and 0.16 (18%) in RPBE. On average rev-vdW-DF2 put the 7 from the gas 0.56 eV (77%) too low, the 5 splittings on the surface 0.29 eV (31%) too low and the 3 recombinations 0.28 eV (22%) too high. In rev-vdW-DF2, 29 differences between them of over 0.2 eV (0.87 on average) were 58% off, and 86% had the right sign. So rev-vdW-DF2 missed our pass mark (0.2 eV and 25%, with differences under 50% off and 85% right in sign). RPBE met it. Trends between faces are barely tested. No measured case had a halogen, a precursor or a large ligand, or was on Mo or a silicide.", "A random 162 steps were searched again on PET-MAD alone, about three times as hard and from another seed. In rev-vdW-DF2 its top was over 0.1 eV lower (about 14% of a typical barrier) in 24, and that much higher in 11. Only 10 of the lower ones were converged saddles that lead to the products, and those were at most 0.5 eV lower.", "As a test of the program alone, VASP made r²SCAN+rVV10 single points on the same structures for 1099 steps of smaller fragments without spin. Its barriers differed from our DFT code's by a mean 0.004 eV (0.6% of their mean size), and by at most 0.03."], "outcome": "The top is a saddle that was converged on DFT's forces, with a negative curvature along its mode. DFT relaxations from its two sides gave the structures before and after it. Those could stop at 0.05 eV/Å, so either may be a shelf and no true minimum.", "top_above_the_reactants_eV": {"rev-vdW-DF2": 0.63, "r²SCAN+rVV10": 0.68, "optB88-vdW": 0.6, "RPBE": 0.64, "range": "0.08 eV, 13% of their mean size (0.08 eV without RPBE)"}, "reaction_energy_eV": {"rev-vdW-DF2": -0.72, "r²SCAN+rVV10": -0.77, "optB88-vdW": -0.73, "RPBE": -0.68, "range": "0.09 eV, 12% of their mean size (0.05 eV without RPBE)", "signs": "agree"}, "rates": {"about": "By transition-state theory, at kT/h over the highest in free energy of the top and the two sides, with no tunnelling, diffusion or count of equivalent paths. Where two fragments meet, a constant is per site, and is to be multiplied by both coverages. The adsorbate's atoms vibrate harmonically on a rigid slab, with imaginary modes and those under 50 cm⁻¹ raised to that, which understates the entropy of what is loosely bound.", "°C": [200, 300, 400], "forward": {"rev-vdW-DF2_zero_point_change_to_the_top_eV": -0.15, "rev-vdW-DF2_prefactor_over_the_top_at_300_°C_per_s": "1.2e+13", "log10_rate_constant_per_s": {"rev-vdW-DF2": [7.9, 8.9, 9.6], "r²SCAN+rVV10": [7.3, 8.4, 9.2], "optB88-vdW": [8.2, 9.1, 9.8], "RPBE": [7.7, 8.7, 9.5], "range": [0.9, 0.7, 0.6], "range_without_RPBE": [0.9, 0.7, 0.6]}}, "backward": {"rev-vdW-DF2_zero_point_change_to_the_top_eV": -0.06, "rev-vdW-DF2_prefactor_over_the_top_at_300_°C_per_s": "1.3e+13", "log10_rate_constant_per_s": {"rev-vdW-DF2": [-0.7, 1.8, 3.5], "r²SCAN+rVV10": [-1.9, 0.8, 2.7], "optB88-vdW": [-0.5, 1.9, 3.6], "RPBE": [-0.5, 2.0, 3.7], "range": [1.4, 1.2, 1.0], "range_without_RPBE": [1.4, 1.1, 0.9]}}}, "in_rev-vdW-DF2": {"apart": {"CH2N*": "C to 2 Ta; H to 1 Ta; N to 3 Ta", "HCN*": "C to 3 Ta; N to 3 Ta", "H*": "H to 2 Ta"}, "along_the_path": {"before": {"eV_against_the_top_on_the_structures_mesh": -0.61, "parting_C1–H3_Å": 1.14, "bonded": "C to 2 Ta; H to 1 Ta; N to 3 Ta"}, "top": {"eV_against_the_top_on_the_structures_mesh": 0.0, "parting_C1–H3_Å": 1.76, "bonded": "C to 2 Ta; H to 1 Ta; N to 3 Ta"}, "after": {"eV_against_the_top_on_the_structures_mesh": -0.36, "parting_C1–H3_Å": 2.54, "bonded": "C to 3 Ta; H to 1 Ta; N to 3 Ta"}}, "at_the_top": {"bonds_to_the_slab_Å": {"C1–Ta(s)": [2.27, 2.32], "H3–Ta(s)": [1.85], "N4–Ta(s)": [2.16, 2.23, 2.36]}, "own_bonds_Å": {"C1–H2": 1.1, "C1–N4": 1.37}, "bader_charge_e": -1.54, "bader_charges_e": {"C1": -0.02, "H2": 0.06, "H3": -0.28, "N4": -1.31}, "work_function_eV": {"clean": 4.28, "with_it": 4.4}, "d_band_centre_of_the_bonded_atoms_when_clean_eV": 0.9, "largest_move_of_a_slab_atom_Å": 0.15, "wavenumbers_cm-1": "712i 285 331 368 455 533 596 840 1119 1170 1610 2954", "structure_Å": "C1 0.00 0.00 0.74; H2 0.58 -0.07 1.68; H3 -0.94 1.41 1.21; N4 -0.68 -1.11 0.35; Ta(s) 1.03 -0.69 -1.22; Ta(s) -0.28 1.91 -0.44; Ta(s) -2.45 -0.69 -0.84; Ta(s) -0.25 -3.14 -0.49"}}, "run_times": ["a search for a fragment's poses with the learned potential PET-MAD (100 atoms): 189 s on 16 vCPUs (AMD EPYC).", "a search for a step's saddles with the learned potential PET-MAD (100 atoms): 742 s on 16 vCPUs (AMD EPYC).", "rev-vdW-DF2 search for a saddle and its ends in our DFT code, with the learned potential PET-MAD choosing the steps (100 atoms): 1,704 s on 16 vCPUs (Intel Xeon).", "rev-vdW-DF2 relaxation of a slab in our DFT code (96 atoms): 72 s on 16 vCPUs (AMD EPYC).", "rev-vdW-DF2 single point on a slab in our DFT code, with a search for lower electronic states, 3 runs (96 to 100 atoms): 51 to 1,028 s each on 16 vCPUs (AMD EPYC, Intel Xeon).", "r²SCAN+rVV10 single point on a slab in our DFT code, with a search for lower electronic states, 2 runs (96 to 100 atoms): 514 to 532 s each on 16 vCPUs (Intel Xeon).", "optB88-vdW single point on a slab in our DFT code, with a search for lower electronic states, 2 runs (96 to 100 atoms): 78 to 118 s each on 16 vCPUs (AMD EPYC).", "RPBE single point on a slab in our DFT code, with a search for lower electronic states, 2 runs (96 to 100 atoms): 153 to 173 s each on 16 vCPUs (Intel Xeon).", "searches for saddles and their ends with a learned potential, and not DFT (100 atoms): 7 s on one shared H100.", "rev-vdW-DF2 force constants of an adsorbate by finite differences in our DFT code (100 atoms): 546 s on 16 vCPUs (AMD EPYC)."]}